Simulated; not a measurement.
{"formula": "MgPd2CuH", "space_group": "P4/mmm", "property": "plasma frequency and Fermi velocity", "method": {"name": "r²SCAN", "program": "The DFT code and BoltzTraP2 26.3.1", "known_error": "In our tests on 28 metals, its plasma frequencies missed the measured ones by 13% in the median and were mostly too high, most of all in the magnets Fe and FeSn, at 1.7 and 2.6 times the measured."}, "notes": ["BoltzTraP2 interpolated the bands from 765 irreducible k-points. The sums over the Fermi surface are at 300 K, without spin–orbit coupling. The plasma frequency is Drude's, unscreened. All electrons are taken to have one mean free path λ, which isn't calculated. Correlations that make electrons heavier are left out."], "structure": {"cell": {"a": 4.034, "c": 3.662}, "sites": [["Mg", "1a", 0, 0, 0], ["Pd", "2e", 0, 0.5, 0.5], ["Cu", "1c", 0.5, 0.5, 0], ["H", "1d", 0.5, 0.5, 0.5]], "relaxed_in": "r²SCAN", "starting_structure": "a calculated one from the Open Quantum Materials Database"}, "values": {"plasma_frequency_eV": 3.8, "rms_fermi_velocity_1e5_m_per_s": 6.77, "resistivity_times_mean_free_path_1e-16_ohm_m2": 26.2, "lowest_plasma_frequency_eV": 3.62, "highest_plasma_frequency_eV": 4.14, "resistivity_times_mean_free_path_along_best_axis_1e-16_ohm_m2": 21.7, "resistivity_times_mean_free_path_along_worst_axis_1e-16_ohm_m2": 29.3}, "ground_state": {"method": "r²SCAN", "program": "dft", "energy_above_hull_meV_per_atom": 0, "magnetic_order": "none"}, "notes_on_the_results": {"notes": ["The plasma frequency is 3.62 eV in the ab plane and 4.14 along c, with a root mean square of 3.80. On their own k-mesh, these sums have 0.14 states per eV and atom at the Fermi level.", "The resistivity times λ is 29.3 × 10⁻¹⁶ Ω m² in the ab plane and 21.7 along c, with a harmonic mean of 26.2."]}, "run_times": {"this_property": ["r²SCAN single point with band energies, 4 runs (5 atoms, 686 k-points): from 7 s (bands at 125 k-points) to 18 s (bands at 320 k-points) on 4 vCPUs (Intel Xeon), summing to 51 s.", "r²SCAN single point with band energies (5 atoms, 686 k-points, bands at 765 k-points): 10 s on 16 vCPUs (Intel Xeon).", "BoltzTraP2, band interpolation and Boltzmann transport, 3 runs (5 atoms, 3 bands): from 7 s (125 irreducible k-points) to 11 s (765 irreducible k-points) on 4 vCPUs (AMD EPYC), summing to 27 s.", "Together these used 7.9 vCPU-minutes."]}}